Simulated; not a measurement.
{"formula": "PdAuO2", "space_group": "P6_3/mmc", "property": "relaxed structure and formation energy", "method": {"name": "r²SCAN", "program": "dft", "known_error": "On oxides and halides in our tests, it missed measured formation enthalpies by 0.07 eV per atom and volumes by 1% on average. Its competing phases and elements may have used any of our builds. Put on one zero, their energies agreed within 0.13 meV per atom in nine of ten, but about one magnetic run in fifty ended in another state."}, "notes": ["A learned potential took the relaxation's first steps, and DFT finished it. No distortion of lower symmetry was looked for, except any that an order of spins or orbitals brings, so the crystal may be unstable against one.", "The values with spin–orbit coupling rest on a further run, with no atom moved and the spins started along c. All the others leave it out.", "The hull is built from a list of measured and predicted phases of these elements, in the same method. Most of those were relaxed by a learned potential and then loosely by DFT, which in a few left the potential's cell as it was.", "In our tests the cohesive energies of 22 transition metals missed by 0.4 eV per atom on average, and a compound carries its elements' errors in proportion.", "The states at the Fermi level are averaged over about 0.1 eV.", "The formation energy is relative to fcc Pd (ferromagnetic in r²SCAN, unlike the real metal; the moments lower that metal by about 10 meV per Pd atom), fcc Au and O₂ molecules.", "The relaxed crystal is itself among the listed phases, one from the Materials Project.", "Without a U, r²SCAN can turn an insulating oxide or halide with moments into a metal.", "r²SCAN can give a metal moments that are too large, or that the real one lacks, and can choose the wrong order."], "values": {"formation_energy_eV_per_atom": -0.309, "energy_above_hull_meV_per_atom": 69, "cohesive_energy_eV_per_atom": 3.61, "band_gap_eV": 0.0, "states_at_fermi_level_per_eV_per_atom": 0.33, "unenhanced_sommerfeld_coefficient_mJ_per_K2_per_mol_of_atoms": 0.78, "density_g_per_cm3": 10.29, "volume_Å3_per_atom": 13.54, "magnetic_order": "antiferromagnetic", "kind_of_order_is_decided_in_this_method": true, "net_moment_μB_per_formula_unit": 0.0, "formation_energy_with_spin_orbit_eV_per_atom": -0.309, "band_gap_with_spin_orbit_eV": 0.0, "states_at_fermi_level_with_spin_orbit_per_eV_per_atom": 0.36, "dimensions_of_bonding": 3, "is_polar": false, "nearest_neighbours_Å": {"Au–O": 2.02, "Pd–O": 2.11}, "neighbours": {"Pd": "6 O at 2.11 Å [PdO₆ octahedron, angles 80 to 100°]", "Au": "2 O at 2.02 Å (180° apart)", "O": "1 Au at 2.02 Å and 3 Pd at 2.11 Å"}, "shortest_distances_of_other_pairs_Å": {"Pd–Pd": 3.22, "Au–Au": 3.22, "Pd–Au": 3.54}, "lowest_mixture_of_other_formulas": [{"formula": "Pd2AuO4", "space_group": "I4_1/a", "share_of_atoms": 0.875, "formation_energy_eV_per_atom": -0.432, "structure_is_by_analogy": true}, {"formula": "Au", "share_of_atoms": 0.125}], "energy_above_that_mixture_meV_per_atom": 69}, "structure": {"cell": {"a": 3.221, "c": 12.05}, "sites": [["Pd", "2a", 0, 0, 0], ["Au", "2c", "1/3", "2/3", 0.25], ["O", "4f", "1/3", "2/3", 0.0821]], "relaxed_in": "r²SCAN", "before_relaxation": {"source": "a calculated one from the Alexandria database", "space_group": "P6_3/mmc", "cell": {"a": 3.269, "c": 12.207}, "sites": [["Pd", "2a", 0, 0, 0], ["Au", "2c", "1/3", "2/3", 0.25], ["O", "4f", "1/3", "2/3", 0.0813]]}}, "notes_on_the_results": {"notes": ["Through its 6 O, Pd shares edges with 6 Pd. That count leaves out Au.", "Another structure of this formula, one from the Materials Project in space group C2/m, lies 28 meV per atom below the crystal. That structure has a formation energy of −0.337 eV per atom and 13.9 Å³ per atom, and is listed with 8 atoms in its primitive cell. On its own mesh of k-points, that structure's gap is zero in r²SCAN."]}, "run_times": {"relaxation_and_ground_state": ["The learned potential PET-MAD, first guess at the structure, which DFT may not use (8 atoms): 11 s on 4 vCPUs (Intel Xeon).", "r²SCAN single point, 10 runs: from 10 s (8 atoms, 243 k-points, light settings) to 41 s (16 atoms, 162 k-points, spin-polarised, light settings) on 4 vCPUs (Intel Xeon), summing to 3.0 min.", "r²SCAN single point, 7 runs (spin-polarised): from 9 s (16 atoms, 150 k-points, light settings) to 43 s (32 atoms, 108 k-points, light settings) on 16 vCPUs (Intel Xeon), summing to 2.8 min.", "r²SCAN relaxation (8 atoms, 432 k-points, spin-polarised, 7 steps): 22 s on 16 vCPUs (Intel Xeon).", "r²SCAN single point with band energies (8 atoms, 900 k-points, bands at 252 k-points, spin-polarised): 29 s on 16 vCPUs (Intel Xeon).", "r²SCAN single point with density of states (8 atoms, 243 k-points, 1,944-point k-mesh for the density of states, spin-polarised): 16 s on 16 vCPUs (Intel Xeon).", "r²SCAN+SOC single point with density of states (8 atoms, 243 k-points, 1,944-point k-mesh for the density of states): 32 s on 16 vCPUs (Intel Xeon).", "Together these used 84 vCPU-minutes."]}}